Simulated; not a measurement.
{"formula": "GdY2Mg3ZnGa2", "space_group": "Amm2", "property": "Bader charges", "method": {"name": "r²SCAN, with Bader's analysis of the density", "program": "our DFT code", "known_error": "In our tests on over 100 crystals, our DFT code's and VASP's mean charges of an element differed by 0.01 e in the median, and by about 0.3 e at most, in perchlorates, where our DFT code's match a calculation with all the electrons."}, "notes": ["A Bader charge is not an oxidation state: in a salt it's usually smaller, and in an alloy it also counts how the atoms share the space.", "Our own script averages the atoms' charges, and gives any maximum of the density on a bond between two like atoms of a non-metal or metalloid to those atoms.", "Electrons between the atoms, as in an electride, count as an atom's unless the density has a maximum there.", "The remaining notes are on the crystal's structure and ground state.", "r²SCAN can choose the wrong magnetic order in a metal."], "structure": {"cell": {"a": 4.387, "b": 12.705, "c": 7.301}, "sites": [["Gd", "2a", 0, 0, 0], ["Y", "4d", 0, 0.2109, 0.3672], ["Mg", "2b", 0.5, 0, 0.3347], ["Mg", "4e", 0.5, 0.1214, 0.6992], ["Zn", "2a", 0, 0, 0.576], ["Ga", "4e", 0.5, 0.1674, 0.0784]], "relaxed_in": "r²SCAN", "starting_structure": "a calculated one from the Open Quantum Materials Database"}, "values": {"mean_charges_e": {"Gd": 1.3, "Y": 1.51, "Mg": 1.32, "Zn": -3.03, "Ga": -2.62}, "mean_basin_volumes_Å3": {"Gd": 21.1, "Y": 18.4, "Mg": 8.6, "Zn": 42.8, "Ga": 38.5}}, "ground_state": {"method": "r²SCAN", "program": "our DFT code", "energy_above_hull_meV_per_atom": 0, "magnetic_order": "antiferromagnetic"}, "run_times": {"this_property": ["Our DFT code, r²SCAN single point with Bader charges (18 atoms, 240 k-points, spin-polarised): 4.0 min on 16 vCPUs (Intel Xeon)."]}}